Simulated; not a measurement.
{"formula": "C12H14N2O3S3", "space_group": "P-1", "property": "orbital make-up of the electronic states", "method": {"name": "r²SCAN+rVV10, with Löwdin's projections of the states", "program": "our DFT code", "known_error": "In our tests on 61 crystals, our DFT code and VASP agreed within 0.05 eV on a centre and 1 point on a share nine times in ten, but another choice of orbitals often changes a share by 10 to 60% of itself, and typically moves a centre by 0.1 eV, or by 0.3 for an early metal's d and 0.7 for a metal's p."}, "notes": ["Our DFT code projects the states on free atoms' orbitals, made orthogonal by Löwdin's method, and our own script averages over energy, so counts and shares are approximate.", "A shell's centre is the mean energy of the middle 80% of its filled states, over all its element's atoms, and its marks are the means around their 10% and 90% points. Its count includes its share of the bonds, so a formally empty shell has one too.", "Energies are from the valence-band top, and states are counted down to −12 eV. A shell may have gaps between its marks, so its centre is a mean and needn't be a level. Weight in a distant band can pull a mark far out, and the centre too.", "The shares of the highest filled and the lowest empty state are means over any states that are degenerate with them. Those within 0.3 eV can differ, since a flatter band nearby can outweigh that state.", "The rest of the states lies in shells that aren't named, such as most elements' outer s, or in no orbital, as between the atoms.", "The remaining notes are on the crystal's structure and ground state.", "In a crystal of molecules, the gap in r²SCAN+rVV10 was typically 35 to 45% narrower than by G₀W₀ in our tests."], "caution": "Some of these results are doubtful; see the notes after them.", "values": {"filled_shells": {"C 2p": {"electrons_per_atom": 2.8, "centre_eV": -5.63, "lower_mark_eV": -9.5, "upper_mark_eV": -2.4}, "H 1s": {"electrons_per_atom": 0.7, "centre_eV": -5.76, "lower_mark_eV": -9.9, "upper_mark_eV": -2.9}, "O 2p": {"electrons_per_atom": 4.5, "centre_eV": -5.03, "lower_mark_eV": -8.5, "upper_mark_eV": -3.1}, "N 2p": {"electrons_per_atom": 3.5, "centre_eV": -4.5, "lower_mark_eV": -10.3, "upper_mark_eV": -1.7}, "S 3p": {"electrons_per_atom": 3.0, "centre_eV": -4.21, "lower_mark_eV": -8.3, "upper_mark_eV": -1.0}}, "shares_within_0.3_eV_of_the_valence_band_top_percent": {"C 2p": 49, "S 3p": 34, "N 2p": 8, "H 1s": 6, "O 2p": 1, "the rest": 1}, "shares_within_0.3_eV_of_the_conduction_band_bottom_percent": {"C 2p": 61, "N 2p": 23, "O 2p": 4, "S 3p": 3, "H 1s": 2, "the rest": 6}, "shares_of_the_highest_filled_state_percent": {"C 2p": 49, "S 3p": 35, "N 2p": 8, "H 1s": 6, "O 2p": 1, "the rest": 1}, "shares_of_the_lowest_empty_state_percent": {"C 2p": 66, "N 2p": 16, "S 3p": 5, "H 1s": 4, "O 2p": 3, "the rest": 6}}, "structure": {"cell": {"a": 7.255, "b": 9.469, "c": 10.527, "alpha": 73.58, "beta": 72.06, "gamma": 89.95}, "sites": [["C", "2i", 0.1472, 0.4406, 0.1351], ["C", "2i", 0.1856, 0.8638, 0.8606], ["C", "2i", 0.2253, 0.0086, 0.6113], ["C", "2i", 0.2311, 0.1447, 0.6563], ["C", "2i", 0.2361, 0.3612, 0.4373], ["C", "2i", 0.237, 0.2944, 0.5737], ["C", "2i", 0.2376, 0.1373, 0.7862], ["C", "2i", 0.2449, -0.0006, 0.8957], ["C", "2i", 0.2482, 0.3985, 0.6452], ["C", "2i", 0.2511, 0.5905, 0.4627], ["C", "2i", 0.2565, 0.8053, 0.2212], ["C", "2i", 0.2886, 0.8781, 0.7069], ["H", "2i", 0.0037, 0.3794, 0.1827], ["H", "2i", 0.0277, 0.8539, 0.8817], ["H", "2i", 0.0778, 0.9824, 0.6113], ["H", "2i", 0.1208, 0.7554, 0.2221], ["H", "2i", 0.1524, 0.5372, 0.1705], ["H", "2i", 0.1524, 0.0018, 0.9988], ["H", "2i", 0.1948, 0.4698, 0.0214], ["H", "2i", 0.2217, 0.7643, 0.9277], ["H", "2i", 0.2645, 0.7762, 0.6826], ["H", "2i", 0.2662, 0.9246, 0.175], ["H", "2i", 0.3189, 0.0299, 0.5033], ["H", "2i", 0.3808, 0.7594, 0.1628], ["H", "2i", 0.3935, 0.993, 0.9013], ["H", "2i", 0.4456, 0.8959, 0.6864], ["O", "2i", 0.2241, 0.2701, 0.3583], ["O", "2i", 0.3051, 0.1904, 0.1529], ["O", "2i", 0.5015, 0.4065, 0.1491], ["N", "2i", 0.2406, 0.5047, 0.3826], ["N", "2i", 0.2555, 0.5443, 0.5935], ["S", "2i", 0.2517, 0.3103, 0.8124], ["S", "2i", 0.2588, 0.7822, 0.3957], ["S", "2i", 0.3168, 0.3254, 0.1872]], "relaxed_in": "r²SCAN+rVV10", "starting_structure": "a measured one from the Crystallography Open Database"}, "ground_state": {"method": "r²SCAN+rVV10", "program": "our DFT code", "energy_above_hull_meV_per_atom": 206, "magnetic_order": "none"}, "notes_on_the_results": {"notes": ["What a shell has below the lowest energy that is counted, as in the 2s bands of N, O and F, is left out, so its count can be short. That limit may run through a band here, so the marks and centres of N 2p may depend on it."]}, "run_times": {"this_property": ["Our DFT code, r²SCAN+rVV10 single point with density of states (68 atoms, 36 k-points, 288-point k-mesh for the density of states): 4.0 min on 16 vCPUs (Intel Xeon)."]}}